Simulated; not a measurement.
{"formula": "Hf4VSn3", "space_group": "I4/mcm", "property": "Bader charges", "method": {"name": "r²SCAN, with Bader's analysis of the density", "program": "our DFT code", "known_error": "In our tests on over 100 crystals, our DFT code's and VASP's mean charges of an element differed by 0.01 e in the median, and by about 0.3 e at most, in perchlorates, where our DFT code's match a calculation with all the electrons."}, "notes": ["Sites are numbered by element in the order of the structure's list, and are given only where an element's atoms differ by 0.05 e or more.", "A Bader charge is not an oxidation state: in a salt it's usually smaller, and in an alloy it also counts how the atoms share the space.", "Our own script averages the atoms' charges, and gives any maximum of the density on a bond between two like atoms of a non-metal or metalloid to those atoms.", "Electrons between the atoms, as in an electride, count as an atom's unless the density has a maximum there.", "The values leave out spin–orbit coupling.", "The remaining notes are on the crystal's structure and ground state.", "r²SCAN can give a metal moments that are too large, or that the real one lacks, and can choose the wrong order."], "values": {"mean_charges_e": {"Hf": 1.0, "V": 0.57, "Sn": -1.52}, "charges_of_unlike_sites_e": {"Sn1": -1.42, "Sn2": -1.58}, "mean_basin_volumes_Å3": {"Hf": 17.6, "V": 14.6, "Sn": 27.1}}, "structure": {"cell": {"a": 10.99, "c": 5.514}, "sites": [["Hf", "16k", 0.0803, 0.2237, 0], ["V", "4b", 0, 0.5, 0.25], ["Sn", "4a", 0, 0, 0.25], ["Sn", "8h", 0.1575, 0.6575, 0]], "relaxed_in": "r²SCAN", "starting_structure": "a calculated one from the Alexandria database"}, "ground_state": {"method": "r²SCAN", "program": "our DFT code", "energy_above_hull_meV_per_atom": 56, "magnetic_order": "antiferromagnetic"}, "run_times": {"this_property": ["Our DFT code, r²SCAN single point with Bader charges (16 atoms, 320 k-points, spin-polarised): 3.6 min on 16 vCPUs (Intel Xeon)."]}}